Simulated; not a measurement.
{"formula": "C11H12N4O7S", "space_group": "P1", "property": "orbital make-up of the electronic states", "method": {"name": "r²SCAN+rVV10, with Löwdin's projections of the states", "program": "our DFT code", "known_error": "In our tests on 61 crystals, our DFT code and VASP agreed within 0.05 eV on a centre and 1 point on a share nine times in ten, but another choice of orbitals often changes a share by 10 to 60% of itself, and typically moves a centre by 0.1 eV, or by 0.3 for an early metal's d and 0.7 for a metal's p."}, "notes": ["Our DFT code projects the states on free atoms' orbitals, made orthogonal by Löwdin's method, and our own script averages over energy, so counts and shares are approximate.", "A shell's centre is the mean energy of the middle 80% of its filled states, over all its element's atoms, and its marks are the means around their 10% and 90% points. Its count includes its share of the bonds, so a formally empty shell has one too.", "What a shell has below the lowest energy that is counted, as in the 2s bands of N, O and F, is left out, so its count can be short.", "Energies are from the valence-band top, and states are counted down to −12 eV. A shell may have gaps between its marks, so its centre is a mean and needn't be a level. Weight in a distant band can pull a mark far out, and the centre too.", "The shares of the highest filled and the lowest empty state are means over any states that are degenerate with them. Those within 0.3 eV can differ, since a flatter band nearby can outweigh that state.", "The rest of the states lies in shells that aren't named, such as most elements' outer s, or in no orbital, as between the atoms."], "caution": "The crystal's structure or ground state is in some doubt; see the notes after the results.", "values": {"filled_shells": {"C 2p": {"electrons_per_atom": 2.7, "centre_eV": -5.18, "lower_mark_eV": -9.2, "upper_mark_eV": -1.6}, "H 1s": {"electrons_per_atom": 0.6, "centre_eV": -5.92, "lower_mark_eV": -9.7, "upper_mark_eV": -2.5}, "O 2p": {"electrons_per_atom": 4.6, "centre_eV": -3.53, "lower_mark_eV": -8.3, "upper_mark_eV": -1.3}, "N 2p": {"electrons_per_atom": 2.6, "centre_eV": -6.38, "lower_mark_eV": -9.8, "upper_mark_eV": -1.2}, "S 3p": {"electrons_per_atom": 1.7, "centre_eV": -6.34, "lower_mark_eV": -9.1, "upper_mark_eV": -4.6}}, "shares_within_0.3_eV_of_the_valence_band_top_percent": {"C 2p": 51, "N 2p": 33, "O 2p": 13, "H 1s": 1, "the rest": 1}, "shares_within_0.3_eV_of_the_conduction_band_bottom_percent": {"O 2p": 42, "N 2p": 29, "C 2p": 26, "the rest": 3}, "shares_of_the_highest_filled_state_percent": {"C 2p": 54, "N 2p": 30, "O 2p": 13, "H 1s": 1, "the rest": 1}, "shares_of_the_lowest_empty_state_percent": {"O 2p": 40, "C 2p": 31, "N 2p": 26, "the rest": 3}}, "structure": {"cell": {"a": 5.894, "b": 8.196, "c": 14.318, "alpha": 79.65, "beta": 88.91, "gamma": 82.95}, "sites": [["C", "1a", 0, 0, 0], ["C", "1a", -0.0206, 0.5896, 0.4143], ["C", "1a", 0.0029, 0.52, 0.5201], ["C", "1a", 0.0744, 0.0239, 0.1612], ["C", "1a", 0.0821, 0.4463, 0.3634], ["C", "1a", 0.1122, 0.5061, 0.2603], ["C", "1a", 0.1315, 0.0497, 0.0645], ["C", "1a", 0.3157, 0.3802, 0.4101], ["C", "1a", 0.5253, 0.8284, 0.6496], ["C", "1a", 0.572, 0.9025, 0.5461], ["C", "1a", 0.5713, 0.8984, 0.8117], ["C", "1a", 0.5913, 0.9559, 0.7083], ["C", "1a", 0.5885, 0.3376, 0.0019], ["C", "1a", 0.6477, 0.3654, 0.9056], ["C", "1a", 0.718, 0.3862, 0.0674], ["C", "1a", 0.7641, 0.8811, 0.1288], ["C", "1a", 0.808, 0.9151, 0.029], ["C", "1a", 0.8267, 1.0011, 0.6754], ["C", "1a", 0.8298, 0.4505, 0.8743], ["C", "1a", 0.8928, 0.9393, 0.1935], ["C", "1a", 0.9104, 0.4713, 0.0396], ["C", "1a", 0.9573, 0.5066, 0.9401], ["H", "1a", -0.0306, 0.3484, 0.3744], ["H", "1a", -0.0037, 0.6154, 0.5645], ["H", "1a", 0.0408, 0.0242, 0.9253], ["H", "1a", 0.0788, 0.8047, 0.4263], ["H", "1a", 0.1685, 0.5821, 0.0876], ["H", "1a", 0.242, 0.5896, 0.2387], ["H", "1a", 0.2802, 0.1091, 0.0402], ["H", "1a", 0.3435, 0.8139, 0.658], ["H", "1a", 0.3702, 0.2503, 0.4058], ["H", "1a", 0.4476, 0.4579, 0.382], ["H", "1a", 0.4311, 0.9953, 0.5168], ["H", "1a", 0.4163, 0.8441, 0.837], ["H", "1a", 0.439, 0.2783, 0.0252], ["H", "1a", 0.4664, 0.0678, 0.6899], ["H", "1a", 0.5408, 0.81, 0.9845], ["H", "1a", 0.6067, 0.8075, 0.5016], ["H", "1a", 0.5966, 0.5897, 0.6542], ["H", "1a", 0.6747, 0.3619, 0.1417], ["H", "1a", 0.7981, 0.624, 0.3951], ["H", "1a", 0.8642, 0.1212, 0.6893], ["H", "1a", 0.8722, 0.4776, 0.7999], ["H", "1a", 0.8527, 0.9147, 0.2682], ["H", "1a", 0.8771, 0.434, 0.543], ["H", "1a", 0.962, 0.9022, 0.7035], ["O", "1a", 0.0246, 0.9149, 0.5213], ["O", "1a", 0.1085, 0.7233, 0.3843], ["O", "1a", 0.1452, 0.0752, 0.3101], ["O", "1a", 0.1768, 0.6239, 0.8173], ["O", "1a", 0.247, 0.6607, 0.9596], ["O", "1a", 0.2578, 0.2378, 0.5911], ["O", "1a", 0.3447, 0.2378, 0.8685], ["O", "1a", 0.3821, 0.1482, 0.1967], ["O", "1a", 0.4474, 0.4984, 0.5597], ["O", "1a", 0.473, 0.7263, 0.1118], ["O", "1a", 0.5523, 0.7608, 0.2535], ["O", "1a", 0.5799, 0.318, 0.7559], ["O", "1a", 0.6621, 0.6747, 0.6807], ["O", "1a", 0.767, 0.1824, 0.4999], ["N", "1a", -0.0104, 0.4576, 0.2004], ["N", "1a", 0.0359, 0.5144, 0.107], ["N", "1a", 0.1368, 0.6019, 0.9027], ["N", "1a", 0.2088, 0.0858, 0.2276], ["N", "1a", 0.5157, 0.304, 0.8385], ["N", "1a", 0.5868, 0.7846, 0.1677], ["N", "1a", 0.678, 0.8719, 0.9632], ["N", "1a", 0.725, 0.9196, 0.8688], ["S", "1a", 0.2789, 0.3994, 0.5332], ["S", "1a", 0.8188, 0.0119, 0.5491]], "relaxed_in": "r²SCAN+rVV10", "starting_structure": "a measured one from the Crystallography Open Database"}, "ground_state": {"method": "r²SCAN+rVV10", "program": "our DFT code", "energy_above_hull_meV_per_atom": 439, "magnetic_order": "none"}, "notes_on_the_results": {"notes": ["The remaining notes are on the crystal's structure and ground state.", "Its volume ends 5% smaller than in the measured structure from which it began. The calculation leaves out thermal and zero-point expansion.", "In our tests on crystals of molecules, so narrow a gap in r²SCAN+rVV10 was typically 25 to 40% narrower than HSE06's, which may itself be too narrow."]}, "run_times": {"this_property": ["Our DFT code, r²SCAN+rVV10 single point with density of states (70 atoms, 45 k-points, 280-point k-mesh for the density of states): 4.3 min on 16 vCPUs (AMD EPYC)."]}}